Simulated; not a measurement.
{"formula": "Y7Zr", "space_group": "Fm-3m", "property": "relaxed structure and formation energy", "method": {"name": "r²SCAN", "program": "dft", "known_error": "On alloys and other crystals with few anions or none in our tests, it missed measured formation enthalpies by 0.05 eV per atom and volumes by 1.5% on average. Its competing phases and elements may have used any of our builds. Put on one zero, their energies agreed within 0.13 meV per atom in nine of ten, but about one magnetic run in fifty ended in another state."}, "notes": ["A learned potential took the relaxation's first steps, and DFT finished it. No distortion of lower symmetry was looked for, except any that an order of spins or orbitals brings, so the crystal may be unstable against one.", "The hull is built from a list of measured and predicted phases of these elements, in the same method. Most of those were relaxed by a learned potential and then loosely by DFT, which in a few left the potential's cell as it was.", "In our tests the cohesive energies of 22 transition metals missed by 0.4 eV per atom on average, and a compound carries its elements' errors in proportion.", "The states at the Fermi level are averaged over about 0.1 eV.", "A label such as Y1 counts that element's sites, in the structure's order.", "The formation energy is relative to hcp Y (ferromagnetic in r²SCAN, unlike the real metal; the moments lower that metal by about 40 meV per Y atom) and ω-Zr (lower in r²SCAN than its usual form).", "Our list of phases has no other structure of this formula, so none was compared.", "r²SCAN can give a metal moments that are too large, or that the real one lacks, and can choose the wrong order."], "caution": "Some of these results are doubtful; see the notes after them.", "values": {"formation_energy_eV_per_atom": 0.121, "energy_above_hull_meV_per_atom": 121, "cohesive_energy_eV_per_atom": 4.2, "band_gap_eV": 0.0, "states_at_fermi_level_per_eV_per_atom": 1.23, "unenhanced_sommerfeld_coefficient_mJ_per_K2_per_mol_of_atoms": 2.9, "density_g_per_cm3": 4.6, "volume_Å3_per_atom": 32.17, "magnetic_order": "antiferromagnetic", "kind_of_order_is_decided_in_this_method": true, "net_moment_μB_per_formula_unit": 0.0, "dimensions_of_bonding": 3, "is_polar": false, "nearest_neighbours_Å": {"Y–Y": 3.57, "Y–Zr": 3.57}, "neighbours": {"Y1": "12 Y at 3.57 Å [cuboctahedron]", "Y2": "10 Y at 3.57 Å and 2 Zr at 3.57 Å [cuboctahedron]", "Zr": "12 Y at 3.57 Å [cuboctahedron]"}, "lowest_mixture_of_other_formulas": [{"formula": "Y", "share_of_atoms": 0.875}, {"formula": "Zr", "share_of_atoms": 0.125}], "energy_above_that_mixture_meV_per_atom": 121}, "structure": {"cell": {"a": 10.098}, "sites": [["Y", "4a", 0, 0, 0], ["Y", "24d", 0, 0.25, 0.25], ["Zr", "4b", 0.5, 0.5, 0.5]], "relaxed_in": "r²SCAN", "before_relaxation": {"source": "a calculated one from the Alexandria database", "space_group": "Fm-3m", "cell": {"a": 9.937}, "sites": [["Y", "4a", 0, 0, 0], ["Y", "24d", 0, 0.25, 0.25], ["Zr", "4b", 0.5, 0.5, 0.5]]}}, "notes_on_the_results": {"notes": ["In its magnetic order, a distortion strains the crystal by up to 0.6%, which is averaged out in the structure that is given."]}, "run_times": {"relaxation_and_ground_state": ["The learned potential PET-MAD, first guess at the structure, which DFT may not use (8 atoms): 12 s on 4 vCPUs (Intel Xeon).", "r²SCAN single point, 8 runs: from 6 s (8 atoms, 5×5×5 k-mesh, light settings) to 49 s (16 atoms, 64 k-points, spin-polarised, light settings) on 4 vCPUs (AMD EPYC), summing to 2.8 min.", "r²SCAN single point (16 atoms, 196 k-points, spin-polarised): 36 s on 16 vCPUs (AMD EPYC).", "r²SCAN relaxation, 2 runs (spin-polarised, 4 steps): 8 s (8 atoms, 6×6×6 k-mesh) and 40 s (16 atoms, 108 k-points) on 16 vCPUs (AMD EPYC).", "r²SCAN single point with band energies (16 atoms, 196 k-points, bands at 68 k-points, spin-polarised): 63 s on 16 vCPUs (AMD EPYC).", "Together these used 51 vCPU-minutes."]}}